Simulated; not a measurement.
{"formula": "CsNaGa2Cl8", "space_group": "R-3", "property": "effective masses", "method": {"name": "r²SCAN+rVV10 without spin–orbit coupling or phonons, as the bare bands' conductivity masses, averaged over each edge's carriers at 300 K", "program": "The DFT code and BoltzTraP2 26.3.1", "known_error": "We have no test on bands as narrow as its holes', whose masses depend strongly on the functional, and whose real carriers often hop as small polarons, while in our tests the electrons' masses of 12 semiconductors were 8% off HSE06's."}, "notes": ["A carrier's mass is the harmonic mean over directions.", "The distance to the next band is the least at one k-point, among the states within 0.1 eV of the edge.", "Spin–orbit coupling splits a degenerate valence top, and can make the holes' density-of-states mass lighter.", "The remaining notes are on the crystal's structure and ground state.", "The gap of a halide in r²SCAN+rVV10 is typically 25 to 35% too narrow, by our tests."], "values": {"electron_mass_mₑ": 0.61, "electron_masses_by_direction_mₑ": {"in the ab plane": 0.58, "along c": 0.69}, "electron_density_of_states_mass_mₑ": 0.59, "effective_density_of_conduction_states_at_300_K_per_cm3": 1.1e+19, "conduction_bottom_at": "Γ", "distance_to_the_next_conduction_band_eV": 0.6, "hole_mass_mₑ": 13, "hole_masses_by_direction_mₑ": {"in the ab plane": 11, "along c": 18}, "hole_density_of_states_mass_mₑ": 16, "effective_density_of_valence_states_at_300_K_per_cm3": 1.6e+21, "valence_top_at": "Γ", "distance_to_the_next_valence_band_eV": 0.0}, "structure": {"cell": {"a": 6.439, "c": 27.557}, "sites": [["Cs", "3a", 0, 0, 0], ["Na", "3b", 0, 0, 0.5], ["Ga", "6c", 0, 0, 0.25], ["Cl", "6c", 0, 0, 0.3293], ["Cl", "18f", 0.0015, 0.3541, 0.4413]], "relaxed_in": "r²SCAN+rVV10", "starting_structure": "a calculated one from the Alexandria database"}, "ground_state": {"method": "r²SCAN+rVV10", "program": "dft", "energy_above_hull_meV_per_atom": 0, "magnetic_order": "none"}, "notes_on_the_results": {"notes": ["Two bands meet at the valence top, to within 5 meV."]}, "run_times": {"this_property": ["r²SCAN+rVV10 single point with band energies, 5 runs (12 atoms, 32 k-points): from 4 s (bands at 35 k-points) to 15 s (bands at 320 k-points) on 16 vCPUs, summing to 62 s.", "r²SCAN+rVV10 single point with band energies (12 atoms, 32 k-points, bands at 28 k-points): 9 s on 4 vCPUs (AMD EPYC).", "BoltzTraP2, band interpolation and Boltzmann transport (12 atoms, 10 bands, 544 irreducible k-points): 20 s on 4 vCPUs (Intel Xeon).", "Together these used 18 vCPU-minutes."]}}